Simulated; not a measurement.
{"formula": "ScSb3Te6", "space_group": "R-3m", "property": "Seebeck coefficient against doping and temperature", "of": {"carriers": "electrons"}, "method": {"name": "Boltzmann equation at a constant relaxation time, on r²SCAN's bands with spin–orbit coupling and without rVV10", "program": "The DFT code and BoltzTraP2 26.3.1", "known_error": "In our tests on 18 doped crystals with gaps under 1 eV in r²SCAN, it missed 76 measured coefficients by 24 μV/K in the median, and nine in ten by under 100. Our checks add no k-points between the lines that a note describes, so a value can occasionally be off by several times what they show, above all where many bands cross near an edge, as in a supercell."}, "notes": ["The undoped values hang on the gap, and the coefficient above all on the assumption that electrons and holes have the same relaxation time. At 300 K they hold only for a perfect crystal, since a real one's defects can outnumber so few carriers.", "Each mass is that of one parabolic band with as many electrons and the same conductivity or Seebeck coefficient. Those are of the electrons alone, and count the undoped crystal's own among them.", "While one sign of carrier conducts, the coefficient depends on how the relaxation time changes with energy, and not on its length. The second set of values has scattering in proportion to the density of states, which in doped crystals missed measurements by more, nearly always falling short, and sometimes had the wrong sign.", "The highest power factor is sought among the dopings of 10¹⁷ to 10²¹ per cm³ that give the coefficient the carriers' own sign, and leave the Fermi level within 0.5 eV of the gap.", "Doping only moves the Fermi level in the static crystal's bands, which is crude at 10²¹ per cm³. Phonon drag and polarons are left out, and whether the crystal can be so doped or so heated isn't calculated.", "The remaining notes are on the crystal's structure and ground state.", "Without spin–orbit coupling, a narrow gap in r²SCAN+rVV10 of a compound of Sb, Te, Hg or Tl can be too wide as well as too narrow."], "caution": "Some of these results are doubtful; see the notes after them.", "values": {"net_doping_per_cm3": [1e+18, 1e+19, 1e+20, 1e+21], "seebeck_coefficient_microvolt_per_K": {"300 K": [-525, -328, -143, -44], "600 K": [-526, -417, -227, -82], "900 K": [-91, -325, -280, -114]}, "seebeck_coefficient_with_scattering_by_density_of_states_microvolt_per_K": {"300 K": [-472, -278, -104, 7], "600 K": [-483, -358, -167, -19], "900 K": [-145, -302, -214, -51]}, "seebeck_coefficient_by_axis_microvolt_per_K": {"a": {"300 K": [-526, -329, -143, -44], "600 K": [-542, -417, -227, -82], "900 K": [-143, -346, -279, -113]}, "c": {"300 K": [-475, -282, -131, -71], "600 K": [-18, -417, -249, -111], "900 K": [416, 156, -298, -153]}}, "conductivity_over_relaxation_time_1e18_per_ohm_m_s": {"300 K": [0.052, 0.52, 4.8, 29], "600 K": [0.047, 0.41, 3.9, 26], "900 K": [0.3, 0.45, 3.1, 23]}, "conductivity_over_relaxation_time_by_axis_1e18_per_ohm_m_s": {"a": {"300 K": [0.077, 0.76, 7.0, 43], "600 K": [0.068, 0.61, 5.7, 38], "900 K": [0.41, 0.65, 4.6, 34]}, "c": {"300 K": [0.0035, 0.033, 0.23, 2.1], "600 K": [0.0042, 0.023, 0.21, 1.9], "900 K": [0.084, 0.058, 0.2, 1.8]}}, "undoped_seebeck_coefficient_microvolt_per_K": {"300 K": 8, "600 K": -34, "900 K": -47}, "undoped_seebeck_coefficient_with_scattering_by_density_of_states_microvolt_per_K": {"300 K": 181, "600 K": -85, "900 K": -111}, "undoped_seebeck_coefficient_by_axis_microvolt_per_K": {"a": {"300 K": -152, "600 K": -114, "900 K": -101}, "c": {"300 K": 1062, "600 K": 613, "900 K": 432}}, "undoped_conductivity_over_relaxation_time_1e18_per_ohm_m_s": {"300 K": 1.6e-05, "600 K": 0.022, "900 K": 0.3}, "undoped_conductivity_over_relaxation_time_by_axis_1e18_per_ohm_m_s": {"a": {"300 K": 2e-05, "600 K": 0.029, "900 K": 0.4}, "c": {"300 K": 6.1e-06, "600 K": 0.0071, "900 K": 0.09}}, "undoped_carriers_of_each_sign_per_cm3": {"300 K": 150000000000000.0, "600 K": 2.8e+17, "900 K": 5.1e+18}, "fermi_level_above_the_conduction_band_bottom_eV": {"300 K": [-0.09, -0.03, 0.05, 0.22], "600 K": [-0.24, -0.13, 0.0, 0.2], "900 K": [-0.3, -0.23, -0.06, 0.17]}, "conductivity_mass_in_electron_masses": {"300 K": [0.54, 0.54, 0.59, 0.97], "600 K": [0.68, 0.69, 0.73, 1.1], "900 K": [0.86, 0.87, 0.9, 1.2]}, "seebeck_mass_in_electron_masses": {"300 K": [1.3, 1.3, 1.2, 1.5], "600 K": [1.3, 1.3, 1.3, 1.4], "900 K": [1.4, 1.4, 1.4, 1.4]}, "highest_power_factor_over_relaxation_time_1e10_W_per_m_K2_s": {"300 K": 9.9, "600 K": 23, "900 K": 34}, "doping_at_that_power_factor_per_cm3": {"300 K": 8e+19, "600 K": 3e+20, "900 K": 4e+20}, "seebeck_coefficient_at_that_power_factor_microvolt_per_K": {"300 K": -160, "600 K": -154, "900 K": -167}, "gap_of_these_bands_eV": 0.63}, "structure": {"cell": {"a": 8.486, "c": 31.159}, "sites": [["Sc", "6c", 0, 0, 0.3897], ["Sb", "18h", 0.166, 0.834, 0.9348], ["Te", "3a", 0, 0, 0], ["Te", "6c", 0, 0, 0.2133], ["Te", "9e", 0.5, 0, 0], ["Te", "18h", 0.1575, 0.8425, 0.5524]], "relaxed_in": "r²SCAN+rVV10", "starting_structure": "an ordered model of a disordered alloy, made by putting other elements into a structure from the Materials Project or the Crystallography Open Database and relaxing it with the learned potential PET-OMat"}, "ground_state": {"method": "r²SCAN+rVV10", "program": "dft", "energy_above_hull_meV_per_atom": 8, "magnetic_order": "none"}, "notes_on_the_results": {"notes": ["The undoped crystal's own electrons and holes change the coefficient by 10 μV/K or more up to 10¹⁸ per cm³ at 600 K and up to 10¹⁹ at 900 K, and the second set's often at heavier doping and lower temperature too. Those values hang on the gap, and on giving electrons and holes the same relaxation time. r²SCAN usually makes a gap too narrow. HSE06 gives these bands a gap of 0.87 eV.", "The bands have a gap of 0.63 eV, against a gap of 0.71 eV without spin–orbit coupling.", "Within 0.3 eV of their bottom, the conduction bands have minima at Γ (one valley, shared by 2 bands), at the zone-boundary point k = (0, 0, 1.5) (one valley, 0.01 eV higher), at Γ (one valley, 0.13 eV higher) and at the zone-boundary point k = (0, 0, 1.5) (one valley, 0.13 eV higher). Here k is in the reciprocal axes of the conventional cell. Valleys with a barrier of under 15 meV between them count as one. Where two bands cross, the interpolation can make the crossing look like a valley.", "The sums count the calculated bands' states within 1.2 eV of the band edges, with BoltzTraP2's limit on the Fermi function's argument (fd._FD_XMAX) set to 60. For the second set, our script finds the mean squared velocity at each energy in bins of 0.005 meV, on up to eight randomly shifted k-meshes.", "BoltzTraP2 interpolated the bands from 369 k-points that symmetry leaves distinct, and misses further points near the edges by about 1 meV. The crystal's lattice planes lie up to 10.4 Å apart, so each k-point near a band edge was put on a line of 12 across the zone, at right angles to those planes. As a check, the sums were repeated with lines of half as many, and with a Fourier series that is smoother from one line to the next, each time with other random shifts. That changes the given tables of Seebeck coefficients and conductivities by 4% or less, with a coefficient's size taken as at least 86 μV/K and at most 500.", "The values without an axis are for grains of all orientations side by side. It can conduct under 5% as well along c as it does at best, so the coefficient there is of little use, and a few carriers of the other sign can set it."]}, "run_times": {"this_property": ["r²SCAN single point (20 atoms, 16 k-points): 10 s on 4 vCPUs (AMD EPYC).", "r²SCAN single point (20 atoms, 108 k-points): 12 s on 16 vCPUs (AMD EPYC).", "r²SCAN single point with band energies, 2 runs (20 atoms, 49 k-points): 12 s (bands at 19 k-points) and 15 s (bands at 39 k-points) on 16 vCPUs (AMD EPYC).", "r²SCAN+SOC single point with band energies, 5 runs (20 atoms, 36 k-points): from 35 s (bands at 16 k-points) to 7.5 min (bands at 120 k-points) on 16 vCPUs, summing to 16 min.", "BoltzTraP2, band interpolation and Boltzmann transport, 3 runs (20 atoms, 17 bands): from 12 s (299 irreducible k-points) to 14 s (369 irreducible k-points) on 4 vCPUs (AMD EPYC), summing to 39 s.", "BoltzTraP2, band interpolation and search for valleys (20 atoms, 17 bands, 134 irreducible k-points): 2 s on 4 vCPUs (AMD EPYC).", "Together these used 4.6 vCPU-hours."]}}